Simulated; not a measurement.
{"series": "GaN with 16 Ca on cation sites and 8 X on cation sites, in a cell of 48 formula units, stress-free", "what_changes": "the element X", "about": "These values are gathered from the members' own records, and the series may have further members that aren't given here. A pair of members is compared in the methods that have both. The methods disagree on it if two put it in opposite orders, each by more than any stated margin, and it's otherwise too close to tell if one is within that margin. Signs are counted likewise. A percentage is null where the mean size is within the margin. Agreement between methods doesn't show that they're right.", "quantities": [{"quantity": "the rock salt phase's energy over the wurtzite phase's, in meV per formula unit", "methods_and_checks": ["DFT, from structures that the learned potential PET-MAD proposed. Each semilocal functional has its own relaxations, and any other method is a single point on those of r²SCAN+rVV10. Rock salt's cations are always quasi-random. The nearest checks against measurements follow, for r²SCAN+rVV10. The dopant's share past which rock salt is lower than wurtzite, against where it first appears in films: 33% off on 4 values (mark 25%). This missed our marks. It's 49% against 35 to 40% in AlScN, 37% against 58% in ZnMgO, and 19% against 30% in AlCrN."], "members": [{"member": "Nb", "note": "Its own record lists a doubt. In r²SCAN, the rock salt phase distorted past our own limit of 0.40 Å rms.", "r²SCAN+rVV10": 105.9, "PBEsol": 96.9, "LDA": 84.3, "HSE06": 163.0}, {"member": "Ta", "note": "Its own record lists a doubt. In r²SCAN, the rock salt phase distorted past our own limit of 0.40 Å rms.", "r²SCAN+rVV10": 93.7, "PBEsol": 85.9, "LDA": 76.2, "HSE06": 148.7}], "agreement": {"margin": 2.0, "all methods": {"on_each_member's_sign": {"agree": 2, "disagree": 0}, "on_each_pair's_order": {"agree": 1, "disagree": 0}}, "PBEsol against r²SCAN+rVV10": {"on_each_member's_sign": {"agree": 2, "disagree": 0}, "on_each_pair's_order": {"agree": 1, "disagree": 0}, "mean_difference": -8.4, "mean_absolute_difference_as_percent_of_the_mean_size": 8.4, "mean_absolute_difference_in_changes_between_members_as_percent_of_their_mean_size": 9.8}, "LDA against r²SCAN+rVV10": {"on_each_member's_sign": {"agree": 2, "disagree": 0}, "on_each_pair's_order": {"agree": 1, "disagree": 0}, "mean_difference": -19.6, "mean_absolute_difference_as_percent_of_the_mean_size": 19.6, "mean_absolute_difference_in_changes_between_members_as_percent_of_their_mean_size": 33.6}, "HSE06 against r²SCAN+rVV10": {"on_each_member's_sign": {"agree": 2, "disagree": 0}, "on_each_pair's_order": {"agree": 1, "disagree": 0}, "mean_difference": 56.0, "mean_absolute_difference_as_percent_of_the_mean_size": 56.2, "mean_absolute_difference_in_changes_between_members_as_percent_of_their_mean_size": 17.2}}}, {"quantity": "the wurtzite phase's gap, in eV", "methods_and_checks": ["DFT, from structures that the learned potential PET-MAD proposed. Each semilocal functional has its own relaxations, and any other method is a single point on those of r²SCAN+rVV10. The gap counts a defect's level. The nearest checks against measurements follow. The HSE06 gap, against AlScN, AlBN, AlYN and ZnMgO films: 12% off on 13 values (mark 10%); the changes are 39% off; 7 of 8 go the right way. This missed our marks."], "members": [{"member": "Nb", "r²SCAN+rVV10": 1.33, "r²SCAN": 1.33, "PBEsol": 1.04, "LDA": 1.34, "HSE06": 2.05}, {"member": "Ta", "r²SCAN+rVV10": 1.31, "r²SCAN": 1.29, "PBEsol": 0.98, "LDA": 1.36, "HSE06": 2.05}], "agreement": {"margin": 0.03, "all methods": {"on_each_member's_sign": {"agree": 2, "disagree": 0}, "on_each_pair's_order": {"agree": 0, "disagree": 0, "too_close_to_tell": 1}}, "r²SCAN against r²SCAN+rVV10": {"on_each_member's_sign": {"agree": 2, "disagree": 0}, "on_each_pair's_order": {"agree": 0, "disagree": 0, "too_close_to_tell": 1}, "mean_difference": -0.01, "mean_absolute_difference_as_percent_of_the_mean_size": 0.8, "mean_absolute_difference_in_changes_between_members_as_percent_of_their_mean_size": null}, "PBEsol against r²SCAN+rVV10": {"on_each_member's_sign": {"agree": 2, "disagree": 0}, "on_each_pair's_order": {"agree": 0, "disagree": 0, "too_close_to_tell": 1}, "mean_difference": -0.31, "mean_absolute_difference_as_percent_of_the_mean_size": 23.5, "mean_absolute_difference_in_changes_between_members_as_percent_of_their_mean_size": null}, "LDA against r²SCAN+rVV10": {"on_each_member's_sign": {"agree": 2, "disagree": 0}, "on_each_pair's_order": {"agree": 0, "disagree": 0, "too_close_to_tell": 1}, "mean_difference": 0.03, "mean_absolute_difference_as_percent_of_the_mean_size": 2.3, "mean_absolute_difference_in_changes_between_members_as_percent_of_their_mean_size": null}, "HSE06 against r²SCAN+rVV10": {"on_each_member's_sign": {"agree": 2, "disagree": 0}, "on_each_pair's_order": {"agree": 0, "disagree": 0, "too_close_to_tell": 1}, "mean_difference": 0.73, "mean_absolute_difference_as_percent_of_the_mean_size": 55.3, "mean_absolute_difference_in_changes_between_members_as_percent_of_their_mean_size": null}}}, {"quantity": "the barrier to uniform reversal by the layered hexagonal structure, in meV per formula unit", "methods_and_checks": ["DFT, from structures that the learned potential PET-MAD proposed. Each semilocal functional has its own relaxations, and any other method is a single point on those of r²SCAN+rVV10. A barrier is its top over the starting state, so it leaves out the larger climb from any lower structure on the way. Barriers have no measured values. The nearest checks against measurements follow, for r²SCAN+rVV10. The steepest slope of a uniform reversal's energy against its polarisation, in stress-free cells, against alloy films' coercive fields: 4.0 times as large on 9 values (mark 50%). This missed our marks. In clamped AlScN it's 6 times. Films switch by nuclei and moving walls. That slope's relative changes, against those of coercive fields: the changes are 39% off; 12 of 14 go the right way. This met our marks."], "members": [{"member": "Nb", "r²SCAN+rVV10": 115.1, "r²SCAN": 128.2, "PBEsol": 96.3, "LDA": 92.7, "HSE06": 129.9}, {"member": "Ta", "r²SCAN+rVV10": 109.9, "r²SCAN": 123.4, "PBEsol": 92.0, "LDA": 91.0, "HSE06": 121.8}], "agreement": {"margin": 2.0, "all methods": {"on_each_member's_sign": {"agree": 2, "disagree": 0}, "on_each_pair's_order": {"agree": 0, "disagree": 0, "too_close_to_tell": 1}}, "r²SCAN against r²SCAN+rVV10": {"on_each_member's_sign": {"agree": 2, "disagree": 0}, "on_each_pair's_order": {"agree": 1, "disagree": 0}, "mean_difference": 13.3, "mean_absolute_difference_as_percent_of_the_mean_size": 11.8, "mean_absolute_difference_in_changes_between_members_as_percent_of_their_mean_size": 7.7}, "PBEsol against r²SCAN+rVV10": {"on_each_member's_sign": {"agree": 2, "disagree": 0}, "on_each_pair's_order": {"agree": 1, "disagree": 0}, "mean_difference": -18.4, "mean_absolute_difference_as_percent_of_the_mean_size": 16.3, "mean_absolute_difference_in_changes_between_members_as_percent_of_their_mean_size": 17.3}, "LDA against r²SCAN+rVV10": {"on_each_member's_sign": {"agree": 2, "disagree": 0}, "on_each_pair's_order": {"agree": 0, "disagree": 0, "too_close_to_tell": 1}, "mean_difference": -20.6, "mean_absolute_difference_as_percent_of_the_mean_size": 18.4, "mean_absolute_difference_in_changes_between_members_as_percent_of_their_mean_size": 67.3}, "HSE06 against r²SCAN+rVV10": {"on_each_member's_sign": {"agree": 2, "disagree": 0}, "on_each_pair's_order": {"agree": 1, "disagree": 0}, "mean_difference": 13.4, "mean_absolute_difference_as_percent_of_the_mean_size": 11.9, "mean_absolute_difference_in_changes_between_members_as_percent_of_their_mean_size": 55.8}}}, {"quantity": "the barrier on the lowest free path found, in meV per formula unit", "methods_and_checks": ["DFT, from structures that the learned potential PET-MAD proposed. Each semilocal functional has its own relaxations, and any other method is a single point on those of r²SCAN+rVV10. A barrier is its top over the starting state, so it leaves out the larger climb from any lower structure on the way. On a free path the rows of atoms needn't reverse in step, so its barrier depends on the cell's size. The main method is r²SCAN+rVV10. The other methods have only the saddle that is highest in the main one. Barriers have no measured values. The nearest checks against measurements follow, for r²SCAN+rVV10. The steepest slope of a uniform reversal's energy against its polarisation, in stress-free cells, against alloy films' coercive fields: 4.0 times as large on 9 values (mark 50%). This missed our marks. In clamped AlScN it's 6 times. Films switch by nuclei and moving walls. That slope's relative changes, against those of coercive fields: the changes are 39% off; 12 of 14 go the right way. This met our marks."], "members": [{"member": "Nb", "r²SCAN+rVV10": 34.8, "r²SCAN": 30.4, "PBEsol": 30.9, "LDA": 43.9, "HSE06": 25.5}, {"member": "Ta", "r²SCAN+rVV10": 31.7, "r²SCAN": 31.0, "PBEsol": 26.6, "LDA": 36.8, "HSE06": 27.6}], "agreement": {"margin": 2.0, "all methods": {"on_each_member's_sign": {"agree": 2, "disagree": 0}, "on_each_pair's_order": {"agree": 0, "disagree": 1}}, "r²SCAN against r²SCAN+rVV10": {"on_each_member's_sign": {"agree": 2, "disagree": 0}, "on_each_pair's_order": {"agree": 0, "disagree": 0, "too_close_to_tell": 1}, "mean_difference": -2.55, "mean_absolute_difference_as_percent_of_the_mean_size": 7.7, "mean_absolute_difference_in_changes_between_members_as_percent_of_their_mean_size": 119.4}, "PBEsol against r²SCAN+rVV10": {"on_each_member's_sign": {"agree": 2, "disagree": 0}, "on_each_pair's_order": {"agree": 1, "disagree": 0}, "mean_difference": -4.5, "mean_absolute_difference_as_percent_of_the_mean_size": 13.5, "mean_absolute_difference_in_changes_between_members_as_percent_of_their_mean_size": 38.7}, "LDA against r²SCAN+rVV10": {"on_each_member's_sign": {"agree": 2, "disagree": 0}, "on_each_pair's_order": {"agree": 1, "disagree": 0}, "mean_difference": 7.1, "mean_absolute_difference_as_percent_of_the_mean_size": 21.4, "mean_absolute_difference_in_changes_between_members_as_percent_of_their_mean_size": 129.0}, "HSE06 against r²SCAN+rVV10": {"on_each_member's_sign": {"agree": 2, "disagree": 0}, "on_each_pair's_order": {"agree": 0, "disagree": 1}, "mean_difference": -6.7, "mean_absolute_difference_as_percent_of_the_mean_size": 20.2, "mean_absolute_difference_in_changes_between_members_as_percent_of_their_mean_size": 167.7}}}, {"quantity": "the polarisation that reverses by the layered hexagonal structure, in μC/cm²", "methods_and_checks": ["DFT, from structures that the learned potential PET-MAD proposed. Each semilocal functional has its own relaxations, and any other method is a single point on those of r²SCAN+rVV10. The nearest checks against measurements follow, for r²SCAN+rVV10. The polarisation, against the remanent one of AlScN, AlBN, AlYN, AlGdN, GaScN and ZnMgO films: 7% off on 15 values (mark 10%); the changes are 37% off; 6 of 6 go the right way. This met our marks."], "members": [{"member": "Nb", "r²SCAN+rVV10": 107.9, "r²SCAN": 107.8, "PBEsol": 108.1, "LDA": 110.7}, {"member": "Ta", "r²SCAN+rVV10": 108.0, "r²SCAN": 108.1, "PBEsol": 108.3, "LDA": 111.2}], "agreement": {"margin": 0.3, "all methods": {"on_each_member's_sign": {"agree": 2, "disagree": 0}, "on_each_pair's_order": {"agree": 0, "disagree": 0, "too_close_to_tell": 1}}, "r²SCAN against r²SCAN+rVV10": {"on_each_member's_sign": {"agree": 2, "disagree": 0}, "on_each_pair's_order": {"agree": 0, "disagree": 0, "too_close_to_tell": 1}, "mean_difference": 0.0, "mean_absolute_difference_as_percent_of_the_mean_size": 0.1, "mean_absolute_difference_in_changes_between_members_as_percent_of_their_mean_size": null}, "PBEsol against r²SCAN+rVV10": {"on_each_member's_sign": {"agree": 2, "disagree": 0}, "on_each_pair's_order": {"agree": 0, "disagree": 0, "too_close_to_tell": 1}, "mean_difference": 0.25, "mean_absolute_difference_as_percent_of_the_mean_size": 0.2, "mean_absolute_difference_in_changes_between_members_as_percent_of_their_mean_size": null}, "LDA against r²SCAN+rVV10": {"on_each_member's_sign": {"agree": 2, "disagree": 0}, "on_each_pair's_order": {"agree": 0, "disagree": 0, "too_close_to_tell": 1}, "mean_difference": 3.0, "mean_absolute_difference_as_percent_of_the_mean_size": 2.8, "mean_absolute_difference_in_changes_between_members_as_percent_of_their_mean_size": null}}}]}